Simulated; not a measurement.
{"formula": "PdAu6Al2", "space_group": "C2/m", "property": "band gap", "method": {"name": "HSE06, without phonons or spin–orbit coupling", "program": "dft", "known_error": "In our tests HSE06 closed several narrow gaps, of up to 0.3 eV, and an optical one of 0.75 eV. A zero can also be false where the real crystal has a lower symmetry."}, "structure": {"cell": {"a": 12.595, "b": 3.754, "c": 6.568, "beta": 106.58}, "sites": [["Pd", "2a", 0, 0, 0], ["Au", "4i", 0.0997, 0, 0.6582], ["Au", "4i", 0.2073, 0, 0.3357], ["Au", "4i", 0.3344, 0, 0.0034], ["Al", "4i", 0.4477, 0, 0.6925]], "relaxed_in": "r²SCAN", "starting_structure": "a calculated one from the Alexandria database"}, "values": {"band_gap_eV": 0.0, "band_gap_with_spin_orbit_eV": null}, "ground_state": {"method": "r²SCAN", "program": "dft", "energy_above_hull_meV_per_atom": 49, "band_gap_eV": 0.0, "band_gap_with_spin_orbit_eV": 0.0, "magnetic_order": "none"}, "notes_on_the_results": {"notes": ["HSE06 with spin–orbit coupling wasn't run, since so plain a metal would have no gap with it either.", "The remaining notes are on the crystal's structure and ground state.", "Another structure of this formula, one from Alexandria in space group Fmmm, lies 11 meV per atom below the crystal."]}, "run_times": {"this_property": ["HSE06 single point with band energies (9 atoms, 108 k-points, bands at 9 k-points): 20 s on 16 vCPUs (AMD EPYC)."]}}